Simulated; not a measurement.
{"formula": "Al2O3", "space_group": "P2_1/m", "property": "elastic stiffness", "method": {"name": "r²SCAN, from the stresses under strains of about 1% with the atoms relaxed, at 0 K", "program": "dft", "known_error": "In our tests of r²SCAN on semiconductors and insulators without moments, the bulk modulus was typically 6% from the measured one (167 crystals), and the shear modulus 4%, mostly too high (57)."}, "notes": ["The constants are the independent ones, in Voigt's notation, with x along a and y in the plane of a and b.", "The first three moduli are a polycrystal's, as Hill's means of Reuss's and Voigt's bounds, and they give the sound speeds and the Debye temperature. The hydrostatic bulk modulus is a single crystal's, in the limit of zero pressure. The minimum conductivity is Cahill's estimate of what vibrations alone would carry in the same solid fully disordered, at high temperature, and isn't the crystal's.", "An elastically stable crystal can still have unstable vibrations.", "The remaining notes are on the crystal's structure and ground state.", "The gap in r²SCAN is typically 20 to 30% too narrow, by our tests."], "caution": "Some of these results are doubtful; see the notes after them.", "values": {"bulk_modulus_GPa": 124, "shear_modulus_GPa": 63.1, "young_modulus_GPa": 162, "poisson_ratio": 0.28, "elastically_stable": true, "elastic_constants_GPa": {"C11": 265, "C12": 92.3, "C13": 97.0, "C22": 423, "C23": 110, "C33": 95.2, "C44": 94.1, "C55": 71.3, "C66": 55.1, "C15": -0.2, "C25": 3.4, "C35": -2.8, "C46": 7.0}, "density_g_per_cm3": 3.31, "hydrostatic_bulk_modulus_GPa": 94.2, "bulk_modulus_bounds_GPa": [94.2, 154], "shear_modulus_bounds_GPa": [50.0, 76.3], "universal_anisotropy_index": 3.3, "bulk_over_shear_modulus": 1.96, "young_moduli_along_x_y_z_GPa": [165, 292, 44.5], "linear_compressibilities_along_x_y_z_per_TPa": [-0.19, -0.57, 11.4], "longitudinal_sound_speed_km_per_s": 7.93, "transverse_sound_speed_km_per_s": 4.37, "mean_sound_speed_km_per_s": 4.87, "debye_temperature_K": 668, "minimum_lattice_thermal_conductivity_W_per_m_K": 2.0}, "measured": ["Measured on Al2O3 (corundum, R-3c): Debye temperature 1034 K.", "Measured on Al2O3 (phase not stated): Debye temperature 923 K (approximate).", "Measured on Al2O3 (phase not stated): Debye temperature 1032 K (298 K).", "Measured on Al2O3 (phase not stated): Poisson's ratio 0.24 (ceramic, 293 K, >99% alumina).", "Measured on Al2O3 (phase not stated): Poisson's ratio 0.22 (ceramic, 99.5% pure).", "Measured on Al2O3 (R-3c): Poisson's ratio 0.23 (ceramic, sintered).", "Measured on Al2O3 (corundum, R-3c): Young's modulus 400 GPa (ceramic, sintered).", "Measured on Al2O3 (phase not stated): Young's modulus 390 GPa (fiber).", "Measured on Al2O3 (α, R-3c): Young's modulus 380 GPa.", "Measured on Al2O3 (phase not stated): bulk modulus 239 GPa.", "Measured on Al2O3 (phase not stated): bulk modulus 250.5 GPa (isothermal, ultrasonic).", "Measured on Al2O3 (corundum, R-3c): bulk modulus 251 GPa (adiabatic).", "Measured on Al2O3 (phase not stated): density 4 g/cm³ (300 K).", "Measured on Al2O3 (phase not stated): density 3.98 g/cm³ (single crystal, whisker).", "Measured on Al2O3 (phase not stated): density 3.97 g/cm³ (298 K, fiber).", "Measured on Al2O3 (phase not stated): longitudinal speed of sound 10.85 km/s (298 K).", "Measured on Al2O3 (R-3c): longitudinal speed of sound 10.88 km/s (295 K, Voigt-Reuss-Hill average of measured elastic constants).", "Measured on Al2O3 (sapphire, R-3c): longitudinal speed of sound 10.86 km/s.", "Measured on Al2O3 (R-3c): shear modulus 162 GPa (isotropic average).", "Measured on Al2O3 (R-3c): shear modulus 163.2 GPa (295 K, Voigt-Reuss-Hill average of measured elastic constants).", "Measured on Al2O3 (phase not stated): shear modulus 159 GPa (ceramic, 99.9 wt% alumina).", "Measured on Al2O3 (R-3c): transverse speed of sound 6.402 km/s (295 K, Voigt-Reuss-Hill average of measured elastic constants).", "Measured on Al2O3 (phase not stated): transverse speed of sound 6.373 km/s (polycrystal, 298 K, sintered, density 3.972 g/cm3, ultrasonic interferometry).", "Measured on Al2O3 (phase not stated): transverse speed of sound 6.24 km/s (ceramic, 99.5% alumina with aluminosilicate glass, density 3.89 g/cm3)."], "structure": {"cell": {"a": 7.397, "b": 2.862, "c": 14.862, "beta": 102.5}, "sites": [["Al", "2e", 0.0049, 0.25, 0.3342], ["Al", "2e", 0.3659, 0.25, 0.6448], ["Al", "2e", 0.4303, 0.25, 0.1788], ["Al", "2e", 0.6349, 0.25, 0.5638], ["Al", "2e", 0.6722, 0.25, 0.9961], ["Al", "2e", 0.9904, 0.25, 0.8561], ["O", "2e", 0.1767, 0.25, 0.9511], ["O", "2e", 0.3639, 0.25, 0.517], ["O", "2e", 0.4312, 0.25, 0.3564], ["O", "2e", 0.4467, 0.25, 0.7696], ["O", "2e", 0.4825, 0.25, 0.0654], ["O", "2e", 0.7608, 0.25, 0.8748], ["O", "2e", 0.7894, 0.25, 0.3583], ["O", "2e", 0.877, 0.25, 0.6228], ["O", "2e", 0.9944, 0.25, 0.2116]], "relaxed_in": "r²SCAN", "starting_structure": "a calculated one from the Alexandria database"}, "ground_state": {"method": "r²SCAN", "program": "dft", "energy_above_hull_meV_per_atom": 93, "magnetic_order": "none"}, "notes_on_the_results": {"notes": ["The crystal is so anisotropic that its polycrystal's moduli are only a rough guide.", "The remaining notes are on the crystal's structure and ground state.", "The crystal lies 93 meV per atom above another structure of this formula, a measured one (COD 2300448) in space group R-3c."]}, "run_times": {"this_property": ["r²SCAN relaxation in a fixed cell for the elastic constants, 9 runs (30 atoms, 72 k-points): from 14 s (2 steps) to 38 s (5 steps) on 16 vCPUs (Intel Xeon), summing to 4.2 min."]}}